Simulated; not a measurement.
{"formula": "Ba3Pd2Sb4", "space_group": "C2/m", "property": "surface energy and work function", "of": {"face": "(1 0 0)", "terminations": ["Ba, with Sb at 0.81 Å beneath it as cut", "Sb, with Pd at 0.52 Å beneath it as cut"]}, "method": {"name": "r²SCAN+rVV10 on a slab", "program": "dft", "known_error": "In our r²SCAN tests, work functions were 0.2 eV too low on average and up to 0.7 (37 faces of 16 crystals), and five elements' mean surface energies within 21% of measurement; compounds' are untested."}, "notes": ["The surface stress is rough: in our test on one face of a metal, it went from 0.8 to 1.9 N/m with the mesh and the thickness.", "The cut breaks 17.8 Ba–Sb (3.53 to 3.74 Å), 8.9 Ba–Pd (3.44 to 3.72 Å) and 2.2 Sb–Sb (2.93 Å) bonds per nm², for the two new faces together.", "The slab's two sides differ, so its energy and stress are their means, and any pair of numbers is in the order of the terminations.", "The slab is bare and stoichiometric. A learned potential (PET-OMat) chose its cut and starting positions, from which r²SCAN+rVV10 relaxed it, with its middle held. A reconstruction may have been missed, and no other thickness was tried.", "The values leave out spin–orbit coupling."], "values": {"mean_surface_energy_J_per_m2": 0.9, "work_function_eV": [2.39, 4.39], "mean_tensile_surface_stress_averaged_over_directions_N_per_m": 0.5, "outer_atoms_move_out_from_slab_middle_A": [{"Ba": -0.2}, {"Sb": -0.13}]}, "structure": {"cell": {"a": 12.624, "b": 4.815, "c": 9.329, "beta": 97.74}, "sites": [["Ba", "2a", 0, 0, 0], ["Ba", "4i", 0.3413, 0, 0.3382], ["Pd", "4i", 0.3938, 0, 0.7126], ["Sb", "4i", 0.0645, 0, 0.3805], ["Sb", "4i", 0.2843, 0, 0.9288]], "relaxed_in": "r²SCAN+rVV10", "starting_structure": "a calculated one from the Alexandria database", "slab": {"atoms": 27, "thickness_A": 18.8, "surface_cell": {"a": 4.82, "b": 9.33, "gamma": 90.0}}}, "ground_state": {"method": "r²SCAN+rVV10", "program": "dft", "energy_above_hull_meV_per_atom": 14, "magnetic_order": "none"}, "notes_on_the_results": {"notes": ["Another cut of this face gives 0.85 J/m²."]}, "run_times": {"this_property": ["The learned potential PET-OMat, first guess at the structure, which DFT may not use (9 atoms): 7 s on 4 vCPUs (AMD EPYC).", "The learned potential PET-OMat, screening and relaxations of candidate slabs, 4 runs (at most 112 atoms): from 42 s (1 face) to 3.2 min (15 faces) on 16 vCPUs, summing to 5.9 min.", "r²SCAN+rVV10 relaxation in a fixed cell, 4 runs (cell with vacuum): from 55 s (18 atoms, 64 k-points, 6 steps) to 3.9 min (54 atoms, 16 k-points, 8 steps) on 16 vCPUs (Intel Xeon), summing to 7.3 min.", "r²SCAN+rVV10 single point, 8 runs: from 42 s (9 atoms, 1,152 k-points) to 3.6 min (54 atoms, 36 k-points, cell with vacuum) on 16 vCPUs (Intel Xeon), summing to 16 min.", "Together these used 7.9 vCPU-hours.", "These runs were for 4 cuts of its faces together."]}}